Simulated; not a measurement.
{"formula": "W2OsB2", "space_group": "Pnnm", "property": "plasma frequency and Fermi velocity", "method": {"name": "r²SCAN", "program": "The DFT code and BoltzTraP2 26.3.1", "known_error": "In our tests on 28 metals, its plasma frequencies missed the measured ones by 13% in the median and were mostly too high, most of all in the magnets Fe and FeSn, at 1.7 and 2.6 times the measured."}, "notes": ["BoltzTraP2 interpolated the bands from 2860 irreducible k-points. The sums over the Fermi surface are at 300 K, without spin–orbit coupling. The plasma frequency is Drude's, unscreened. All electrons are taken to have one mean free path λ, which isn't calculated. Correlations that make electrons heavier are left out."], "caution": "The crystal's structure or ground state is in some doubt; see the notes after the results.", "structure": {"cell": {"a": 7.547, "b": 9.638, "c": 3.068}, "sites": [["W", "4g", 0.0736, 0.1397, 0], ["W", "4g", 0.308, 0.8685, 0], ["Os", "4g", 0.1185, 0.6065, 0], ["B", "4g", 0.3767, 0.2674, 0], ["B", "4g", 0.3848, 0.4605, 0]], "relaxed_in": "r²SCAN", "starting_structure": "a calculated one from the Materials Project"}, "values": {"plasma_frequency_eV": 3.64, "rms_fermi_velocity_1e5_m_per_s": 3.38, "resistivity_times_mean_free_path_1e-16_ohm_m2": 14.3, "lowest_plasma_frequency_eV": 3.08, "highest_plasma_frequency_eV": 4.18, "resistivity_times_mean_free_path_along_best_axis_1e-16_ohm_m2": 10.6, "resistivity_times_mean_free_path_along_worst_axis_1e-16_ohm_m2": 20.2}, "ground_state": {"method": "r²SCAN", "program": "dft", "energy_above_hull_meV_per_atom": 35, "magnetic_order": "none"}, "notes_on_the_results": {"notes": ["The plasma frequency is 4.18 eV along c, 3.57 along b and 3.08 along a, with a root mean square of 3.64. On their own k-mesh, these sums have 0.50 states per eV and atom at the Fermi level.", "The resistivity times λ is 10.6 × 10⁻¹⁶ Ω m² along c, 15.3 along b and 20.2 along a, with a harmonic mean of 14.3.", "The remaining notes are on the crystal's structure and ground state.", "Learned potentials relaxed some other structures of this formula and put them higher, and DFT didn't calculate them, so one may still be lower."]}, "run_times": {"this_property": ["r²SCAN single point with band energies, 12 runs (20 atoms, 216 k-points): from 13 s (bands at 69 k-points) to 63 s (bands at 953 k-points) on 16 vCPUs (AMD EPYC), summing to 7.2 min.", "BoltzTraP2, band interpolation and Boltzmann transport, 5 runs (20 atoms, 11 bands): from 4 s (69 irreducible k-points) to 52 s (2,860 irreducible k-points) on 4 vCPUs (AMD EPYC), summing to 77 s.", "Together these used 2.0 vCPU-hours."]}}